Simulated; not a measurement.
{"formula": "Mg3ZnO4", "space_group": "Cm", "property": "core-level shift in X-ray photoemission", "of": {"line": "Mg 2p", "reference": "magnesium, in space group 194"}, "method": {"name": "r²SCAN without spin–orbit coupling, with a core electron taken out of one atom in a supercell of 64 atoms, and the valence electrons relaxed (ΔSCF). Our own script subtracts the reference crystal's result", "program": "VASP 6.6.1, with our DFT code and pydefect 0.10.1 for a charged supercell's images", "known_error": "In our tests on 16 lines of oxides with a gap, 11 shifts were 0.4 to 1.5 eV above the measured ones, by 1.1 on average, and the others, which were Ti's and those of the narrow-gap Bi₂O₂Se, were up to 0.8 below them."}, "notes": ["The hole leaves the supercell charged. The screening part includes a correction of +0.72 eV for its periodic images, with the electrons' permittivity of 3.1 that our DFT code gives in r²SCAN.", "Where Mg is bonded to oxygen or fluorine, as here, its line is less sure than usual. In our tests on oxides, a second code's shifts differed from VASP's by 0.3 to 0.5 eV.", "Counted from the valence band's top, as the known error's measurements of such crystals are too, a shift tells as much of that top as of the atom's charge. Counted from the Fermi level, as most spectra are, the line would lie higher by up to that top's real distance from the conduction band. The top is r²SCAN's, whose error differs between kinds of state, so a small shift between two crystals with unlike tops may be the functional's.", "The sites of Mg are numbered as the structure lists them, and a value without a site is the mean over its atoms.", "A positive shift is a higher binding energy than the reference's. The initial-state part is from the level's depth in the ground state, and the screening part is positive where the hole is screened less well than in the reference. Satellites, vibrations and surfaces are left out.", "The level's depth is from the crystal's own cell, and the screening part from two runs of the supercell with the same settings, with the hole and without. There the hole's atom is a species of its own, and the others may have softer PAW files.", "The reference was calculated at its measured structure.", "The remaining notes are on the crystal's structure and ground state.", "The gap in r²SCAN is typically 20 to 30% too narrow, by our tests."], "caution": "The crystal's structure or ground state is in some doubt; see the notes after the results.", "structure": {"cell": {"a": 11.656, "b": 3.274, "c": 5.655, "beta": 119}, "sites": [["Mg", "2a", 0, 0, 0], ["Mg", "2a", 0.2488, 0, 0.915], ["Mg", "2a", 0.498, 0, 0.5028], ["Zn", "2a", 0.7461, 0, 0.4172], ["O", "2a", 0.0554, 0, 0.723], ["O", "2a", 0.3032, 0, 0.3046], ["O", "2a", 0.5503, 0, 0.2197], ["O", "2a", 0.8053, 0, 0.8086]], "relaxed_in": "r²SCAN", "starting_structure": "an ordered model of a disordered alloy, made by putting other elements into a structure from the Materials Project or the Crystallography Open Database and relaxing it with the learned potential PET-OMat"}, "values": {"binding_energy_from_the_valence_band_top_eV": 47.59, "binding_energy_shift_eV": -1.91, "initial_state_part_eV": -4.27, "screening_part_eV": 2.36, "binding_energy_from_the_valence_band_top_by_site_eV": {"Mg1": 47.59, "Mg2": 47.58, "Mg3": 47.61}, "binding_energy_shift_by_site_eV": {"Mg1": -1.91, "Mg2": -1.92, "Mg3": -1.89}, "initial_state_part_by_site_eV": {"Mg1": -4.28, "Mg2": -4.28, "Mg3": -4.26}, "screening_part_by_site_eV": {"Mg1": 2.37, "Mg2": 2.35, "Mg3": 2.37}, "counted_from": "the valence band's top", "reference_counted_from": "the Fermi level"}, "ground_state": {"method": "r²SCAN", "program": "our DFT code", "energy_above_hull_meV_per_atom": 82, "magnetic_order": "none"}, "notes_on_the_results": {"notes": ["The remaining notes are on the crystal's structure and ground state.", "Another structure of this formula, one from the Materials Project in space group Pm-3m, lies 60 meV per atom below the crystal."]}, "run_times": {"this_property": ["Our DFT code, r²SCAN DFPT permittivity and Born charges with their ground state (8 atoms, 96 k-points, further k-points of its own for the field's response): 8 s on 16 vCPUs (AMD EPYC).", "pydefect, image-charge correction: 2 s on 4 vCPUs (AMD EPYC).", "Its runs, timed or not, include those on its reference."]}}